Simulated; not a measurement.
{"formula": "BaGaB4O8(OH)·H2O", "space_group": "P-1", "property": "effective masses", "method": {"name": "r²SCAN without spin–orbit coupling or phonons, as the bare bands' conductivity masses, averaged over each edge's carriers at 300 K", "program": "The DFT code and BoltzTraP2 26.3.1", "known_error": "We have no test on bands as narrow as its holes', whose masses depend strongly on the functional, and whose real carriers often hop as small polarons, while in our tests the electrons' masses of 12 semiconductors were 8% off HSE06's."}, "notes": ["A carrier's mass is the harmonic mean over directions.", "The distance to the next band is the least at one k-point, among the states within 0.1 eV of the edge.", "The remaining notes are on the crystal's structure and ground state.", "The gap in r²SCAN is typically 20 to 30% too narrow, by our tests."], "values": {"electron_mass_mₑ": 0.56, "electron_masses_by_direction_mₑ": {"at 20° from the normal to the ab plane": 0.52, "at 21° from the normal to the bc plane": 0.56, "at 20° from b": 0.62}, "electron_density_of_states_mass_mₑ": 0.55, "effective_density_of_conduction_states_at_300_K_per_cm3": 1e+19, "conduction_bottom_at": "Γ", "distance_to_the_next_conduction_band_eV": 1.48, "hole_mass_mₑ": 8.4, "hole_masses_by_direction_mₑ": {"at 16° from the normal to the ac plane": 5.1, "at 3° from c": 8.4, "at 16° from a": 23}, "hole_density_of_states_mass_mₑ": 8.9, "effective_density_of_valence_states_at_300_K_per_cm3": 6.7e+20, "valence_top_at": "Γ", "distance_to_the_next_valence_band_eV": 0.01}, "structure": {"cell": {"a": 7.093, "b": 7.145, "c": 9.865, "alpha": 106.93, "beta": 91.07, "gamma": 119.22}, "sites": [["Ba", "2i", 0.0791, 0.2935, 0.2065], ["Ga", "2i", 0.3918, 0.9098, 0.1185], ["H", "2i", 0.142, 0.33, 0.5281], ["H", "2i", 0.1519, 0.1062, 0.4703], ["H", "2i", 0.3786, 0.8253, 0.4042], ["B", "2i", 0.0633, 0.2513, 0.8556], ["B", "2i", 0.2996, 0.6002, 0.7942], ["B", "2i", 0.3745, 0.7619, 0.5902], ["B", "2i", 0.4423, 0.3664, 0.8455], ["O", "2i", 0.0895, 0.4311, 0.8207], ["O", "2i", 0.086, 0.1854, 0.4459], ["O", "2i", 0.1179, 0.8904, 0.1025], ["O", "2i", 0.2334, 0.2042, 0.856], ["O", "2i", 0.2477, 0.5944, 0.6471], ["O", "2i", 0.3166, 0.6969, 0.4422], ["O", "2i", 0.3664, 0.8247, 0.8987], ["O", "2i", 0.3789, 0.6434, 0.1197], ["O", "2i", 0.461, 0.028, 0.3281], ["O", "2i", 0.4703, 0.5429, 0.8036]], "relaxed_in": "r²SCAN", "starting_structure": "a measured one from the Crystallography Open Database"}, "ground_state": {"method": "r²SCAN", "program": "dft", "energy_above_hull_meV_per_atom": 1, "magnetic_order": "none"}, "run_times": {"this_property": ["r²SCAN single point with band energies, 6 runs (38 atoms, 32 k-points): from 9 s (bands at 1 k-point) to 32 s (bands at 320 k-points) on 16 vCPUs (AMD EPYC), summing to 2.4 min.", "BoltzTraP2, band interpolation and Boltzmann transport (38 atoms, 8 bands, 616 irreducible k-points): 10 s on 4 vCPUs (AMD EPYC).", "Together these used 39 vCPU-minutes."]}}